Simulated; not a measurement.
{"formula": "CsLiBaF4", "space_group": "Cmcm", "property": "effective masses", "method": {"name": "r²SCAN without spin–orbit coupling or phonons, as the bare bands' conductivity masses, averaged over each edge's carriers at 300 K", "program": "The DFT code and BoltzTraP2 26.3.1", "known_error": "In our tests against HSE06 with spin–orbit coupling, r²SCAN's mean masses were 8% off for the electrons of 12 semiconductors and 13% off for the holes of nine, which were mostly too light."}, "notes": ["A carrier's mass is the harmonic mean over directions.", "The distance to the next band is the least at one k-point, among the states within 0.1 eV of the edge.", "Coordinates of k are in the reciprocal axes of the conventional cell.", "The remaining notes are on the crystal's structure and ground state.", "The gap of a halide in r²SCAN is typically 25 to 35% too narrow, by our tests."], "structure": {"cell": {"a": 5.697, "b": 14.564, "c": 5.73}, "sites": [["Cs", "4c", 0, 0.0974, 0.25], ["Li", "4c", 0, 0.7654, 0.25], ["Ba", "4c", 0, 0.3736, 0.25], ["F", "4c", 0, 0.5562, 0.25], ["F", "4c", 0, 0.8945, 0.25], ["F", "8d", 0.25, 0.25, 0]], "relaxed_in": "r²SCAN", "starting_structure": "a calculated one from the Alexandria database"}, "values": {"electron_mass_mₑ": 0.64, "electron_masses_by_direction_mₑ": {"along a": 0.53, "along c": 0.55, "along b": 1.1}, "electron_density_of_states_mass_mₑ": 0.66, "effective_density_of_conduction_states_at_300_K_per_cm3": 1.4e+19, "conduction_bottom_at": "zone-boundary point k = (0, 1, 0)", "distance_to_the_next_conduction_band_eV": 0.57, "hole_mass_mₑ": 2.3, "hole_masses_by_direction_mₑ": {"along c": 1.3, "along a": 2.0, "along b": 16}, "hole_density_of_states_mass_mₑ": 8.0, "effective_density_of_valence_states_at_300_K_per_cm3": 5.7e+20, "valence_top_at": "zone-boundary point k = (0, 1, 0)", "distance_to_the_next_valence_band_eV": 0.0}, "ground_state": {"method": "r²SCAN", "program": "dft", "energy_above_hull_meV_per_atom": 59, "magnetic_order": "none"}, "run_times": {"this_property": ["r²SCAN single point with band energies (14 atoms, 36 k-points, bands at 42 k-points): 24 s on 4 vCPUs (Intel Xeon).", "r²SCAN single point with band energies, 5 runs (14 atoms, 36 k-points): from 15 s to 61 s (both of those: bands at 320 k-points) on 16 vCPUs (Intel Xeon), summing to 2.4 min.", "BoltzTraP2, band interpolation and Boltzmann transport (14 atoms, 12 bands, 662 irreducible k-points): 20 s on 4 vCPUs (AMD EPYC).", "Together these used 41 vCPU-minutes."]}}